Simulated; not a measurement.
{"formula": "Ti2TaC2", "space_group": "C2/c", "property": "plasma frequency and Fermi velocity", "method": {"name": "r²SCAN", "program": "The DFT code and BoltzTraP2 26.3.1", "known_error": "In our tests on 28 metals, its plasma frequencies missed the measured ones by 13% in the median and were mostly too high, most of all in the magnets Fe and FeSn, at 1.7 and 2.6 times the measured."}, "notes": ["BoltzTraP2 interpolated the bands from 1241 irreducible k-points. The sums over the Fermi surface are at 300 K, without spin–orbit coupling. The plasma frequency is Drude's, unscreened. All electrons are taken to have one mean free path λ, which isn't calculated. Correlations that make electrons heavier are left out."], "structure": {"cell": {"a": 5.321, "b": 9.258, "c": 5.337, "beta": 108.61}, "sites": [["Ti", "4e", 0, 0.0693, 0.25], ["Ti", "4e", 0, 0.7522, 0.25], ["Ta", "4e", 0, 0.4308, 0.25], ["C", "8f", 0.2484, 0.0855, 0.0015]], "relaxed_in": "r²SCAN", "starting_structure": "a calculated one from the Alexandria database"}, "values": {"plasma_frequency_eV": 3.98, "rms_fermi_velocity_1e5_m_per_s": 4.36, "resistivity_times_mean_free_path_1e-16_ohm_m2": 14.1, "lowest_plasma_frequency_eV": 3.19, "highest_plasma_frequency_eV": 4.64, "resistivity_times_mean_free_path_along_best_axis_1e-16_ohm_m2": 10.9, "resistivity_times_mean_free_path_along_worst_axis_1e-16_ohm_m2": 19.4}, "ground_state": {"method": "r²SCAN", "program": "dft", "energy_above_hull_meV_per_atom": 71, "magnetic_order": "none"}, "notes_on_the_results": {"notes": ["The plasma frequency is 4.64 eV at 35° from the normal to the bc plane, 3.97 along b and 3.19 at 35° from c, with a root mean square of 3.98.", "The resistivity times λ is 10.9 × 10⁻¹⁶ Ω m² at 36° from the normal to the ab plane, 14.4 along b and 19.4 at 36° from a, with a harmonic mean of 14.1."]}, "run_times": {"this_property": ["r²SCAN single point with band energies, 5 runs (10 atoms, 360 k-points): from 8 s (bands at 320 k-points) to 23 s (bands at 1,241 k-points) on 16 vCPUs (AMD EPYC), summing to 64 s.", "BoltzTraP2, band interpolation and Boltzmann transport, 3 runs (10 atoms, 6 bands): from 5 s (165 irreducible k-points) to 11 s (1,241 irreducible k-points) on 4 vCPUs (AMD EPYC), summing to 21 s.", "Together these used 18 vCPU-minutes."]}}